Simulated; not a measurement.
{"formula": "Ti2Pd4Pt", "space_group": "C2/m", "property": "electric field gradients and quadrupole couplings", "method": {"name": "r²SCAN", "program": "our DFT code", "known_error": "These runs use's own PAW data, which differ from the ground state's."}, "notes": ["The gradients are for atoms at rest. Vzz is the tensor's principal value of largest size. A coupling is the size of eQVzz/h, for the isotope's tabulated quadrupole moment Q (Stone, IAEA, INDC(NDS)-0833, 2021). A site's number counts its element's sites in the structure's order.", "Spin–orbit coupling is left out, which can move the gradients at and beside Pt. In our tests it moved some heavy elements' by next to nothing, and Bi's in Bi₂Se₃ by over half.", "We haven't compared a gradient at Pt with measurement, so the known error doesn't cover it."], "caution": "Some of these results are doubtful; see the notes after them.", "structure": {"cell": {"a": 8.954, "b": 3.775, "c": 6.264, "beta": 97.6}, "sites": [["Ti", "4i", 0.4245, 0, 0.2716], ["Pd", "4i", 0.1355, 0, 0.426], ["Pd", "4i", 0.282, 0, 0.8549], ["Pt", "2a", 0, 0, 0]], "relaxed_in": "r²SCAN", "starting_structure": "a calculated one from the Alexandria database"}, "values": {"sites": {"Ti": {"Vzz_1e21_V_per_m2": 1.17, "asymmetry": 0.14, "isotope": "49Ti", "quadrupole_coupling_size_MHz": 6.97, "highest_NQR_line_MHz": 1.49}, "Pd1": {"Vzz_1e21_V_per_m2": 4.52, "asymmetry": 0.77, "isotope": "105Pd", "quadrupole_coupling_size_MHz": 72.2, "highest_NQR_line_MHz": 19.8}, "Pd2": {"Vzz_1e21_V_per_m2": 3.2, "asymmetry": 0.82, "isotope": "105Pd", "quadrupole_coupling_size_MHz": 51.1, "highest_NQR_line_MHz": 13.9}, "Pt": {"Vzz_1e21_V_per_m2": -29.9, "asymmetry": 0.26, "Vzz_axis": "at 87° to its shortest bond (to Ti)"}}}, "ground_state": {"method": "r²SCAN", "program": "our DFT code", "energy_above_hull_meV_per_atom": 54, "magnetic_order": "none"}, "notes_on_the_results": {"notes": ["By Löwdin's projections in our DFT code, Pt's d orbitals hold 9.04 electrons, and dxy + dx²−y² − (dxz + dyz)/2 − dz² is −0.07, with z along the axis of Vzz. These counts move charge from anions to cations, so they compare only between sites with like neighbours, and to about 0.03 electron. A positive imbalance makes Vzz more positive, but uneven p orbitals, which aren't counted, often outweigh it.", "The gradient at Pd1, Pd2 and Pt is what is left of large parts that cancel. In our repeats of gradients over 0.3 × 10²¹ V/m² that passed our other checks, our DFT code's and VASP's sizes differed by over a quarter at 3 of 36 sites of Pd.", "At Ti, Pd1 and Pd2, a coarser mesh of k-points may change the gradient by up to a quarter, or by 0.04 × 10²¹ V/m² where it is small.", "Where the asymmetry is near 1, Vzz's sign and axis say little."]}, "run_times": {"this_property": ["Our DFT code, r²SCAN single point with electric field gradients (7 atoms, 4,032 k-points): 89 s on 16 vCPUs (Intel Xeon).", "Our DFT code, r²SCAN single point with electric field gradients on a coarser k-mesh as a check (7 atoms, 1,920 k-points): 2.1 min on 4 vCPUs (Intel Xeon).", "Our DFT code, r²SCAN single point (7 atoms, 864 k-points): 17 s on 16 vCPUs (AMD EPYC).", "Together these used 37 vCPU-minutes."]}}